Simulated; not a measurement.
{"film": "Rh", "face": "Rh(100)", "precursor": "[RhCl(PF3)2]2", "co_reactants": ["H2"], "about": "A calculated cycle of thermal atomic layer deposition (ALD), in growth on one face of the film itself, so it says nothing of nucleation on another material. Its values are calculated, and use a measurement only where they say so. The precursor and the process may never have been tried, and volatility wasn't calculated. * marks an adsorbed species, (g) a gas and (s) a solid. Formulas show which atoms are joined, and no multiple bonds.", "caveat": "In rev-vdW-DF2's tests of this slab with Cl, CO and an adatom, a finer k-mesh than the energies' moved an energy of adsorption by up to 0.01 eV (0.6%), a wider cell (where the site was the same) by 0.007 eV (0.4%), and more held layers by 0.02 eV (1.1%), where the percentages are of those energies' mean size.", "series": ["Thermal ALD on Rh(100) with H2, in which the metal's precursor changes", "Thermal ALD on Rh(100) from [RhCl(PF3)2]2, in which the co-reactant changes", "Thermal ALD from [RhCl(PF3)2]2 and H2, in which the film or its face changes"], "conditions": "[RhCl(PF3)2]2 at 10 Pa for 2 s, then H2 at 100 Pa for 10 s, each followed by 5 s in vacuum. Single RhCl(PF3)2 units are in equilibrium with larger molecules, which are taken to land as such units with no barrier.", "method": {"slab": "The slab was cut from the crystal at rev-vdW-DF2's lattice (a = 3.811 Å), and is 7.6 Å thick, with its lowest 60% of atoms held. In rev-vdW-DF2 its surface energy is 14% above that of the lowest face that was tried, (111).", "dft": "Plane-wave PAW DFT in our DFT code. Each adsorbed fragment and each step was calculated alone on a slab about 11 to 14 Å wide. Learned potentials proposed poses and paths, and rev-vdW-DF2 gave the structures and the adsorbates' harmonic vibrations. r²SCAN+rVV10, optB88-vdW and RPBE are single points on those. optB88-vdW is close kin to rev-vdW-DF2, so their agreement shows little. RPBE has no dispersion, and can leave a molecule unbound on those structures, which acts as a false barrier to its landing, so its kinetics means little for bulky precursors.", "network": "The steps were listed by rule: the loss of each ligand, the scissions of small fragments, chosen transfers of H and of ligands, and the ways to volatile products. A step outside that list may be faster. A metal complex or silane that any of our cycles doses is taken only in the pose in which it lands, even where a step makes it on the face. Some have a form that is lower by 0.2 to about 2 eV, so such a step can be far too slow.", "rates": "Harmonic transition-state theory, on the adsorbates' own modes less a saddle's lowest, with those under 50 cm⁻¹ raised to that, and ideal gases with their full entropy. There's no tunnelling, and equivalent paths count once. Diffusion and a molecule's landing in its adsorbed state are assumed to have no barrier. An atom joins or leaves a solid, with no barrier, as a bare adatom. On a flat face a lone one usually lies well above the solid, so the last ligand may leave more easily at a real step or island. A metal atom can also do so with one of the face's O, as at a kink, and in a further run with one halogen. Either can give etching, which may or may not be real. Where DFT's layers of a compound film's own elements, or of Al or Zn, gather into islands, atoms also pass straight between those and the solids, which can speed etching as well as growth, though a step's values are a lone adatom's. Other atoms first have to leave theirs.", "simulation": "Our own mean-field rate equations, with 15 sites a nm² and nothing fitted to measurements, ran from the clean face for up to 100 cycles. Residues can go on building up for thousands, so even a growth that isn't marked as still changing may later fall, or stop. By-products never return, one with a metal, Si or B but no C or H leaves no faster than its vapour pressure in that functional allows (where it isn't also a reactant, and the calculated solids and 100 Pa of O2 can make it up; RPBE's is often many powers of ten above the others', and can give false etching), and the face keeps its structure. In a cycle, residues stay on top and block the face, and a solid that their chemical potentials favour is only noted. The precursor was also run by itself, on the steps that all its cycles on this face share, and once more with its metal's carbides, nitrides, oxides and phosphides free to grow and one atomic layer of the film within reach. Any carbon of its own can also become graphite, with no barrier, in a third such run, and in no other. In those three its own O, and its N except on a nitride, are crowded as its other fragments are. No other solid has a surface of its own, so the model can miss the growth of an oxide that ends a real window. The cycles ended sooner only where they repeated exactly, or were very slow to integrate. Any others are marked as still changing if their deposit varied by over 5% plus 0.005 atoms a nm² in the last 30, unless they swing. A swing's mean can depend on the time steps. Bare foreign adatoms that are under 1e-20 a site name no solid, unless the face also holds islands of them, or bare carbon chains. A gas whose solids weren't calculated is assumed to have another halide's vapour pressure: RhCl3 takes RhI3's. In rev-vdW-DF2 at 300 °C, 37 pairs of one metal's like chlorides, bromides and iodides, of which at least one was under 100 Pa, differed by a mean 0.8 powers of ten (6% of the free energy of vaporisation), and Mo's and Rh's fluorides by up to 4.", "crowding": "A fragment's binding weakens as in DFT's layers of it, or of one with the same two or more atoms other than H, and steeply beyond the densest, which a small cell can make too sharp for a large ligand. Any other, and NH3, is raised by the layer's spreading pressure times its van der Waals footprint, and if it's volatile by at most its binding. Any attraction in DFT's layers is left out, unless single atoms gather into islands. A gas with a calculated vapour pressure counts as volatile above 1e-4 Pa, a sharp switch that can itself start or stop the growth. Only this cycle's own layers lend their curves, so another cycle on this face may crowd the same fragment differently. A molecule that may lie on top of the layer takes almost no room, so one that evaporates slowly can pile up past a layer. A metal complex's saddle is raised as its reactants are, and any other by the mean of its two sides. There are no hydrogen bonds between unlike species, so NH3 and H2O are hindered too much. In 5678 of our rev-vdW-DF2 calculations of a fragment or a saddle in a layer of another, made after this rule was chosen, the mean rise was 0.52 eV, and 0.80 eV by this rule, whose mean error was 0.50 eV (77% of the rises' mean size). 40% of those layers were of O, CO, Cl or F, and 75% on pure metals. A full layer can jam, since a step's products need their whole size in it, which can give a false lack of growth. Growth can be very sensitive to those sizes: making one residue 7% smaller cut one cycle's a hundredfold, and giving fragments that differ only in H their own sizes, in place of one, moved some onsets by over 200 K, in several functionals alike. The model also assumes that H crowds only H, that bare metal atoms crowd only each other, that a co-reactant's own O, N, halogen, Si, B, Al or Zn species crowd only each other (but for O beside a halide or oxide precursor), and that all the rest crowd each other. In DFT's layers those groups do crowd each other. The assumption stands in for a real layer's defects and for reactions on top of it, so the groups' amounts can add up to more than a real face holds. One further run has a single group."}, "checks_against_measurements": ["This model missed our pass mark against published processes (70% of each outcome right, and temperatures within 50 K, better than guessing their median and 75% in order). So did an earlier version, whose cases guided its changes. It ran at its own doses, on flat faces, and is fitted to no case, but wasn't built blind to any. Growth counted, self-limited or not, at any temperature that the paper tried, unless one foreign solid stayed favoured. The figures are rev-vdW-DF2's. Its new cases are too few for a pass. Of 6 processes that grew the metal, it grew it in 3, but all of those are just old cases with one more dose. In 6 that grew an oxide or a nitride, it grew no metal, but nothing else either. For 7 precursors, its temperatures of decomposition were a mean 219 K from the published ones (42% of the absolute temperature; +162 K with its sign), or 120 K (23%; +40 K) if their carbon can become graphite, against 85 K for guessing their median. Many of the published ones are only upper bounds, and one is disputed. On the old cases, which are no test of the changes, it grew the metal in 19 of the 24 that did (RPBE in 4, and rev-vdW-DF2 in 2 if every adsorbate crowds every other), and wrongly in 3 of the 11 that didn't. It was off by 78 K (16%; +58 K) in 18 lowest reported temperatures of growth, against 47 K for guessing, and by 267 K (50%; +255 K) in 8 of decomposition, or 126 K (24%; +37 K) with graphite, against 86 K. Temperatures outside 50 to 650 °C count as those ends, and without graphite 9 of the 15 precursors didn't decompose below 650 °C. Most of the processes that grew the metal burn the ligands of Ru, Rh or Ir, and none confirms the model's growth from a chloride, or of a silicide or an aluminide.", "The model also missed our pass mark on published processes for Co, Cu, Ni, Pt, W and four nitrides, with no silicide or aluminide among them. They were listed beforehand, but the model was then changed after runs on closely related cycles, and a few weren't calculated. In rev-vdW-DF2 it grew the metal in 13 of 15 that did (7 if every adsorbate crowds every other, and 4 in RPBE), though two of those were only a Cu precursor's own decomposition. The count stayed at 13 until more of nitrogen's steps were added, which made it 14, but that came after these results had been seen, so the gain is no test. It grew the metal in just 2 of 12 more that had been set aside as poorer tests. It grew a conducting nitride in 2 of 10 that did, and only from 450 °C. Of 28 that gave an oxide, another nitride or nothing, it wrongly grew the conductor in 11 (4 with that crowding), and nothing in 14. With O₂ or O₃ as the only co-reactant, all 12 processes of Co, Cu, Ni and W really gave oxides, but it gave the metal in 7. It was off by a mean 122 K (23% of the absolute temperature; +89 K with its sign) in 11 lowest reported temperatures of growth, most of all on the nitrides, against 79 K for guessing their median. In 11 temperatures of decomposition, many only bounds and none on Cu or Ni, it was off by 264 K (51%; +264 K), or 135 K (26%; +84 K) with graphite, against 66 K. Those figures count as 650 °C the 2 that didn't grow below that, and the 7 that didn't decompose (1 with graphite).", "Against the tabulated enthalpies of 26 whole reactions of 12 precursors (halides, carbonyls and RuO₄), for each molecule of precursor, the mean absolute error was 1.57 eV (47% of the mean size) in rev-vdW-DF2, 1.59 (47%) in r²SCAN+rVV10, 1.94 (57%) in optB88-vdW and 1.76 (52%) in RPBE. Every one was too far uphill in every method, so the methods' spread doesn't show this error. VASP repeated three of them in all but RPBE, and was a further 0.05 to 0.36 eV uphill (2% to 13% of the error). In rev-vdW-DF2, 93 differences between them of over 0.3 eV (5.1 on average) were 15% off, and 95% had the right sign. So rev-vdW-DF2 missed our pass mark (0.5 eV and 15%). For 3 that burn two precursors' ligands, the mean absolute error was 5.53 eV (8.9% of the mean size) in rev-vdW-DF2, 4.46 (7.1%) in r²SCAN+rVV10, 5.67 (9.1%) in optB88-vdW and 4.88 (7.8%) in RPBE. So rev-vdW-DF2 missed our pass mark (the same).", "Against 15 barriers of small molecules on Ru, Rh, Ir and NiAl, derived from measurements (three are those of functionals that match molecular beams, one of them RPBE), the mean absolute error was 0.41 eV (46% of the mean size) in rev-vdW-DF2, 0.50 (55%) in r²SCAN+rVV10, 0.35 (39%) in optB88-vdW and 0.16 (18%) in RPBE. On average rev-vdW-DF2 put the 7 from the gas 0.56 eV (77%) too low, the 5 splittings on the surface 0.29 eV (31%) too low and the 3 recombinations 0.28 eV (22%) too high. In rev-vdW-DF2, 29 differences between them of over 0.2 eV (0.87 on average) were 58% off, and 86% had the right sign. So rev-vdW-DF2 missed our pass mark (0.2 eV and 25%, with differences under 50% off and 85% right in sign). RPBE met it. Trends between faces are barely tested. No measured case had a halogen, a precursor or a large ligand, or was on Mo or a silicide.", "Against 9 binding energies of H, O and small molecules on Ru, Rh and Ir, derived from measurements, the mean absolute error was 0.33 eV (29% of the mean size) in rev-vdW-DF2, 0.49 (43%) in r²SCAN+rVV10, 0.33 (29%) in optB88-vdW and 0.29 (25%) in RPBE. In rev-vdW-DF2, all of them were too strong. RPBE's error is mostly that of NH₃ and two alkanes, which it binds too weakly or not at all. In rev-vdW-DF2, 7 differences between them of over 0.2 eV (0.61 on average) were 25% off, and 100% had the right sign. So rev-vdW-DF2 missed our pass mark (0.2 eV and 25%, with differences under 50% off and 85% right in sign). Trends between faces are barely tested. No measured case had a halogen, a precursor or a large ligand, or was on Mo or a compound."], "this_network": {"fragments": 23, "steps": {"with a saddle": 16, "with no saddle on their lowest proposed path": 2, "dropped, since a fragment of theirs falls apart by itself": 5}, "layers": 5}, "how_steps_are_given": "Each functional's list is the reaction energy and the barrier (electronic, in eV), and log10 of the rate constant per second at 200, 300 and 400 °C. All are for the bare face, and count from reactants that lie apart, so crowding changes them. A rate is the constant times each reactant's coverage, and a landing's is for one site at its dose's pressure. The bonds and the prefactor are rev-vdW-DF2's, and the prefactor goes with the electronic barrier at 300 °C. The lists of fastest steps rank only scissions, chosen transfers and desorption, and not additions or most other reverse steps, which may be faster.", "cycle": {"simulation": "rev-vdW-DF2's at 200 °C", "outcome": "self-limited growth", "its last cycle's balance for each Rh atom, to two figures, without traces but with side reactions, which an endless supply of gas can make huge": "0.49 [RhCl(PF3)2]2(g) + 0.5 H2(g) → Rh(s) + 2 PF3(g) + HCl(g)", "route": "One closed route along that cycle's net flows, for one unit of Rh. Others run beside it, so its net reaction needn't be the balance.", "net": {"reaction": "1/2 [RhCl(PF3)2]2(g) + 1/2 H2(g) → Rh(s) + 2 PF3(g) + HCl(g)", "electronic energy, and free energy at 200, 300 and 400 °C with each gas at 1 bar, in eV": {"rev-vdW-DF2": [1.05, -0.64, -0.96, -1.28], "r²SCAN+rVV10": [1.63, -0.07, -0.39, -0.7], "optB88-vdW": [1.13, -0.56, -0.89, -1.2], "RPBE": [0.91, -0.79, -1.11, -1.42]}, "agreement": "The functionals agree on the sign at 300 °C, where they differ by up to 0.72 eV, or 86% of its mean size.", "by_other_methods": {"about": "Enthalpy at 298 K, partly from measurement. The gases and the solid's free atoms are in each method, in Gaussians, with rev-vdW-DF2's vibrations. The atoms condense by their elements' measured enthalpies of sublimation (CRC Handbook, 2000), and a compound forms from its elements in rev-vdW-DF2. It has no spin–orbit coupling, whose lowering of a heavy atom would put deposition further downhill. No rate or simulation uses it. Against the tabulated enthalpies of 12 reductions of gaseous halides and oxides by H₂, the mean absolute error was 0.46 eV (20% of the mean size) in ωB97M-V, 0.55 (23%) in ωB97M(2) and 0.35 (15%) in CCSD(T). So ωB97M-V missed our pass mark (0.5 eV and 15%). On the 26 reactions by which the slabs' methods were checked, the mean absolute error was 0.72 eV (21% of the mean size) in ωB97M-V, 0.85 (25%) in ωB97M(2) and 0.32 (9.4%) in CCSD(T). On the 3 that burn ligands, the mean absolute error was 1.68 eV (2.7% of the mean size) in ωB97M-V, 1.68 (2.7%) in ωB97M(2) and 0.32 (2.1%) in CCSD(T) (on the 1 that gave a value). No scored case had Rh or Ir.", "enthalpy_at_25_°C_eV": {"ωB97M-V": 0.63, "ωB97M(2)": 1.18}}}, "doses": [{"dose": "[RhCl(PF3)2]2", "sum": "1/2 [RhCl(PF3)2]2(g) → Rh(s) + 2 PF3(g) + Cl*", "steps": [{"step": "[RhCl(PF3)2]2(g) → 2 RhCl(PF3)2*", "times": "1/2", "rev-vdW-DF2": [-5.56, 0.0, 3.5, 3.5, 3.4], "r²SCAN+rVV10": [-6.58, 0.0, 3.5, 3.5, 3.4], "optB88-vdW": [-5.61, 0.0, 3.5, 3.5, 3.4], "RPBE": [-2.56, 0.0, 3.5, 2.3, 0.3]}, {"step": "RhCl(PF3)2* → RhCl(PF3)* + PF3*", "rev-vdW-DF2": [-0.25, 0.05, 11.5, 11.6, 11.6], "r²SCAN+rVV10": [-0.18, 0.07, 11.3, 11.4, 11.5], "optB88-vdW": [-0.24, 0.05, 11.4, 11.5, 11.6], "RPBE": [-0.47, 0.07, 11.2, 11.3, 11.4], "bonds_at_the_saddle": "Rh–P 3.25 Å", "log10_prefactor": 12.0}, {"step": "RhCl(PF3)* → RhCl* + PF3*", "rev-vdW-DF2": [-0.11, 0.12, 11.2, 11.4, 11.5], "r²SCAN+rVV10": [-0.1, 0.0, 12.4, 12.4, 12.4], "optB88-vdW": [-0.12, 0.14, 11.0, 11.2, 11.4], "RPBE": [-0.28, 0.34, 8.9, 9.5, 9.9], "bonds_at_the_saddle": "Rh–F 2.54 Å", "log10_prefactor": 12.5}, {"step": "PF3* → PF3(g)", "times": "2", "rev-vdW-DF2": [1.85, 1.85, -2.3, 0.9, 3.2], "r²SCAN+rVV10": [2.31, 2.31, -7.2, -3.1, -0.3], "optB88-vdW": [1.85, 1.85, -2.3, 0.9, 3.1], "RPBE": [1.27, 1.27, 3.9, 6.1, 7.5], "log10_prefactor": 17.2}, {"step": "RhCl* → Rh* + Cl*", "rev-vdW-DF2": [-0.23, 0.17, 10.5, 10.8, 11.0], "r²SCAN+rVV10": [-0.38, 0.08, 11.5, 11.7, 11.7], "optB88-vdW": [-0.2, 0.17, 10.5, 10.8, 11.0], "RPBE": [0.12, 0.41, 8.0, 8.7, 9.3], "bonds_at_the_saddle": "Rh–Cl 2.54 Å", "log10_prefactor": 12.3}, {"step": "Rh* → Rh(s)", "reaction_energy_eV": {"rev-vdW-DF2": -0.83, "r²SCAN+rVV10": -0.84, "optB88-vdW": -0.76, "RPBE": -0.67}}]}, {"dose": "H2", "sum": "1/2 H2(g) + Cl* → HCl(g)", "steps": [{"step": "H2(g) → H2*", "times": "1/2", "rev-vdW-DF2": [-0.05, 0.0, 5.8, 5.7, 5.7], "r²SCAN+rVV10": [-0.08, 0.0, 5.8, 5.7, 5.7], "optB88-vdW": [-0.07, 0.0, 5.8, 5.7, 5.7], "RPBE": [0.05, 0.05, 5.8, 5.7, 5.7]}, {"step": "H2* → 2 H*, with no saddle by assumption", "times": "1/2", "note": "Many starts of H2* fell apart as they relaxed on the learned potential PET-MAD, so the simulation lets it split and rejoin with no saddle, beside any path that has one. DFT didn't test that.", "reaction_energy_eV": {"rev-vdW-DF2": -0.99, "r²SCAN+rVV10": -1.2, "optB88-vdW": -0.89, "RPBE": -0.8}}, {"step": "Cl* + H* → HCl(g)", "note": "No minimum was found for HCl*, whose pieces stand for it.", "rev-vdW-DF2": [2.08, 2.08, -6.7, -2.9, -0.2], "r²SCAN+rVV10": [2.45, 2.45, -10.7, -6.2, -3.0], "optB88-vdW": [2.03, 2.03, -6.2, -2.5, 0.1], "RPBE": [1.33, 1.33, 1.3, 3.7, 5.4], "log10_prefactor": 15.4}]}]}, "competing_reactions": {"fastest_steps_of_each_reactant_and_ligand": {"RhCl(PF3)2*": [{"step": "RhCl(PF3)2* → Rh(PF3)2* + Cl*, with no saddle by assumption", "note": "Many starts of RhCl(PF3)2* fell apart as they relaxed on the learned potential PET-MAD, so the simulation lets it split and rejoin with no saddle, beside any path that has one. DFT didn't test that.", "reaction_energy_eV": {"rev-vdW-DF2": -0.36, "r²SCAN+rVV10": -0.57, "optB88-vdW": -0.26, "RPBE": 0.02}}, {"step": "RhCl(PF3)2* → RhCl(PF3)* + PF3*", "values": "as above"}, {"step": "RhCl(PF3)2* → Rh(PF3)2* + Cl*", "rev-vdW-DF2": [-0.36, 0.21, 9.9, 10.2, 10.5], "r²SCAN+rVV10": [-0.57, 0.23, 9.7, 10.1, 10.4], "optB88-vdW": [-0.26, 0.22, 9.7, 10.1, 10.4], "RPBE": [0.02, 0.21, 9.9, 10.3, 10.5], "bonds_at_the_saddle": "Rh–Cl 3.23 Å", "log10_prefactor": 12.1}, {"step": "RhCl(PF3)2* → RhCl(PF3)2(g)", "rev-vdW-DF2": [3.95, 3.95, -24.0, -16.8, -11.8], "r²SCAN+rVV10": [4.56, 4.56, -30.5, -22.2, -16.4], "optB88-vdW": [4.0, 4.0, -24.5, -17.3, -12.2], "RPBE": [2.1, 2.1, -4.3, -0.6, 2.0], "log10_prefactor": 17.9}], "H2*": [{"step": "H2* → 2 H*", "note": "Its lowest proposed path had no saddle. Any further barrier is the height of a pose on that path over the lowest one.", "rev-vdW-DF2": [-0.99, 0.01, 12.6, 12.7, 12.8], "r²SCAN+rVV10": [-1.2, 0.03, 12.4, 12.5, 12.6], "optB88-vdW": [-0.89, 0.01, 12.6, 12.7, 12.8], "RPBE": [-0.8, 0.0, 13.0, 13.1, 13.1], "log10_prefactor": 12.8}, {"step": "H2* → H2(g)", "rev-vdW-DF2": [0.05, 0.05, 11.3, 11.2, 11.2], "r²SCAN+rVV10": [0.08, 0.08, 11.0, 11.0, 11.0], "optB88-vdW": [0.07, 0.07, 11.1, 11.1, 11.1], "RPBE": [-0.05, 0.0, 12.4, 12.1, 11.9], "log10_prefactor": 11.7}], "PF3*": [{"step": "PF3* → PF2* + F*", "rev-vdW-DF2": [0.05, 0.91, 3.4, 5.0, 6.2], "r²SCAN+rVV10": [-0.06, 0.97, 2.8, 4.5, 5.8], "optB88-vdW": [0.11, 0.93, 3.2, 4.9, 6.1], "RPBE": [0.24, 1.09, 1.5, 3.4, 4.8], "bonds_at_the_saddle": "F–P 2.28 Å", "log10_prefactor": 13.1}, {"step": "PF3* → PF3(g)", "values": "as above"}]}, "the_precursor_alone": {"about": "One dose and purge of the precursor on the clean face at 400 °C, in rev-vdW-DF2's simulation.", "gases_given_off_less_taken_up_per_nm2": {"PF3(g)": 17, "[RhCl(PF3)2]2(g)": -2.9, "RhCl(PF3)2(g)": -2.8, "Cl2(g)": 0.82}, "left_on_each_nm2": {"Cl*": 6.9}, "doubt": "For its gases to leave at 400 °C, the model's crowding has to weaken their binding: Cl2's by at least 2.6 eV. On a real face they may stay, or react in another way.", "one_of_its_routes": "[RhCl(PF3)2]2(g) → 2 Rh(s) + 4 PF3(g) + 2 Cl*", "steps": [{"step": "[RhCl(PF3)2]2(g) → 2 RhCl(PF3)2*", "values": "as above"}, {"step": "RhCl(PF3)2* → RhCl(PF3)* + PF3*", "times": "2", "values": "as above"}, {"step": "RhCl(PF3)* → RhCl* + PF3*", "times": "2", "values": "as above"}, {"step": "PF3* → PF3(g)", "times": "4", "values": "as above"}, {"step": "RhCl* → Rh* + Cl*", "times": "2", "values": "as above"}, {"step": "Rh* → Rh(s)", "times": "2", "values": "as above"}]}, "by_thermodynamics": {"about": "Each reactant's most favourable overall reaction by itself or with the film, whatever its rate, among the calculated solids and this network's gases, by rev-vdW-DF2's free energy at 300 °C.", "[RhCl(PF3)2]2": {"reaction": "[RhCl(PF3)2]2(g) → 2 Rh(s) + 4 PF3(g) + Cl2(g)", "electronic energy, and free energy at 200, 300 and 400 °C with each gas at 1 bar, in eV": {"rev-vdW-DF2": [3.83, 0.48, -0.14, -0.76], "r²SCAN+rVV10": [5.17, 1.83, 1.2, 0.59], "optB88-vdW": [3.93, 0.59, -0.03, -0.65], "RPBE": [3.63, 0.29, -0.34, -0.95]}, "agreement": "The functionals disagree on the sign at 300 °C, where they differ by up to 1.54 eV, or 360% of its mean size."}, "H2": "none"}, "decomposition_in_the_gas": {"method": "Single points in Gaussian bases in our DFT code, on PBE0-D3(BJ) structures, for the single steps that a search with the learned potential OrbMol-v2 found likeliest. Saddles have transition-state theory's rates, and bonds that break without one a ceiling, from rejoining at every collision. The rates are for 10 Pa of the vapour in 100 Pa of N2, and are forward ones alone, so less is lost where the products rejoin. Surfaces, chains and routes of several steps aren't counted, and can be far faster. Against 5 measured rates of silanes' and aluminium alkyls' eliminations at high pressure, the rates were off by a mean factor of 18.1 in ωB97M-V, 19.8 in PBE0-D3(BJ) and 86.0 in r²SCAN-D4. As free-energy barriers, in ωB97M-V, 8 differences between them of over 0.2 eV (0.68 on average) were 29% off, and 100% had the right sign. So ωB97M-V missed our pass mark (tenfold, with differences under 50% off and 85% right in sign). No transition metal's rate was checked, nor the slowing at low pressure. These rates aren't in the simulation.", "[RhCl(PF3)2]2": {"fastest_at_400_°C": "Rh2Cl2(PF3)4 → Rh2Cl2(PF3)3 + PF3", "log10 of a ceiling on the calculated channels' forward rate per second at 200, 300 and 400 °C": {"ωB97M-V": [-3.0, 1.0, 3.8], "PBE0-D3(BJ)": [-5.1, -0.7, 2.4], "r²SCAN-D4": [-7.0, -2.3, 1.1], "ωB97M(2)": [-5.8, -1.3, 1.9]}, "notes_on_the_results": {"doubts": ["The splitting of Rh2Cl2(PF3)4 isn't counted as decomposition. In ωB97M-V, under 0.1% of the formula units in 10 Pa are single RhCl(PF3)2 at 100 °C, and 0.626% at 400 °C. The total lacks their reactions with each other, and the oligomers' own channels, but for a neutral ligand's loss."]}}, "H2": {"fastest_at_400_°C": "H2 → 2 H", "log10 of a ceiling on the calculated channels' forward rate per second at 200, 300 and 400 °C": {"ωB97M-V": [-39.8, -31.6, -25.8], "PBE0-D3(BJ)": [-38.0, -30.1, -24.5], "r²SCAN-D4": [-39.4, -31.3, -25.6], "ωB97M(2)": [-39.8, -31.6, -25.8], "CCSD(T)": [-40.2, -31.9, -26.1]}}}}, "simulated_growth": {"about": "Simulated every 25 °C. Growth is the metal's atoms a nm² in the last cycle, and counts from 0.15. It's unlimited, as in chemical vapour deposition, if it's over 30 or if a dose of the precursor by itself still deposits over a quarter as much after 200 to 1,900 s of it, on the shared steps, which lack any traps or routes that this cycle's add. That deposit may then still be changing, by tenfold or more. What one reactant deposits otherwise is named at about that share, and etching is a net loss of the metal. Such rates assume an endless supply of gas. Self-limited growth needn't be saturated, since the cycle may clear the residues that stop a reactant by itself. A window is where growth is self-limited, the metal's share of the deposit is within 9 at.% of the film's, the precursor doesn't go on depositing with its residues, and no foreign solid is named. One is named only if it's favoured at the end of every dose (in unlimited growth, of the precursor's), among the elements and the incomplete set of compounds, nearly all binary, that were calculated. The face also has to hold over one atom a nm² of each of its foreign elements, even if only in whole ligands, so a solid may be favoured within a window too. Of several, the one that gains most for each of its atoms is named, though another may be more stable. All four functionals put every checked deposition from a halide, a carbonyl or RuO4 too far uphill, by about half of its enthalpy's mean size, so a lack of growth, or etching, may be false even where they agree.", "rev-vdW-DF2": {"outcomes": {"50 to 325 °C": "self-limited growth", "350 to 650 °C": "unlimited growth, with solid Rh2P favoured"}, "°C": [100, 150, 200, 250, 300, 350, 400], "Rh in a cycle": [1.5, 2.1, 3.1, 3.0, 1.2, 0.93, 0.97], "Rh from the precursor alone": [0, 0, 0, 0, 0.012, 0.27, 1.6], "still_changing_in_the_last_cycle": "250 to 325 °C"}, "r²SCAN+rVV10": {"outcomes": {"50 to 400 °C": "self-limited growth", "425 to 650 °C": "unlimited growth, with solid Rh2P favoured"}, "°C": [100, 150, 200, 250, 300, 350, 400], "Rh in a cycle": [10, 4.9, 3.2, 3.8, 3.5, 1.3, 1.0], "Rh from the precursor alone": [0, 0, 0, 0, 0, 0, 0.098], "still_changing_in_the_last_cycle": "300 to 375 °C"}, "optB88-vdW": {"outcomes": {"50 to 350 °C": "self-limited growth", "375 to 650 °C": "unlimited growth, with solid Rh2P favoured"}, "°C": [100, 150, 200, 250, 300, 350, 400], "Rh in a cycle": [0.26, 1.3, 2.6, 3.0, 1.2, 0.89, 0.91], "Rh from the precursor alone": [0, 0, 0, 0, 0.015, 0.14, 1.4], "still_changing_in_the_last_cycle": "250 to 325 °C"}, "RPBE": {"outcomes": {"50 to 350 °C": "self-limited growth", "375 to 650 °C": "unlimited growth"}, "°C": [100, 150, 200, 250, 300, 350, 400], "Rh in a cycle": [5.2, 6.9, 6.8, 6.5, 6.4, 7.2, 12], "Rh from the precursor alone": [0, 0, 0, 0.009, 0.11, 0.98, 6.2]}, "rev-vdW-DF2, if every adsorbate crowds every other": {"50 to 325 °C": "self-limited growth", "350 to 650 °C": "unlimited growth, with solid Rh2P favoured"}, "rev-vdW-DF2, if a metal atom can join or leave the film with one halogen, as at a kink": {"50 to 325 °C": "self-limited growth", "350 to 650 °C": "unlimited growth, with solid Rh2P favoured"}}, "one_simulated_cycle": {"about": "Cycle 100 of rev-vdW-DF2's simulation at 200 °C, on each nm². Only the largest amounts are given.", "doses": [{"dose": "[RhCl(PF3)2]2", "gases_given_off_less_taken_up": {"PF3(g)": 6.2, "[RhCl(PF3)2]2(g)": -1.5, "RhCl(PF3)2(g)": -0.056}, "left_after_its_purge": {"Cl*": 6.9, "PF*": 0.082}}, {"dose": "H2", "gases_given_off_less_taken_up": {"HCl(g)": 3.1, "H2(g)": -1.5}, "left_after_its_purge": {"Cl*": 3.8, "PF*": 0.081}}]}, "simulated_window_up_to_400_°C": {"rev-vdW-DF2": "50 to 325 °C", "r²SCAN+rVV10": "50 to 400 °C", "optB88-vdW": "50 to 350 °C", "RPBE": "50 to 350 °C", "agreement": "All have one, and share 50 to 325 °C.", "rev-vdW-DF2, if every adsorbate crowds every other": "50 to 325 °C", "rev-vdW-DF2, if a metal atom can join or leave the film with one halogen, as at a kink": "50 to 325 °C"}}